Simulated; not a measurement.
{"formula": "In5As3Se3", "space_group": "Pmm2", "property": "large polarons", "method": {"name": "r²SCAN+rVV10, by Fröhlich's model and Feynman's solution of it, from the band masses, the Born charges and the vibrations at Γ, with the response to a field in r²SCAN", "program": "dft", "known_error": "In our tests on six simple semiconductors and halides, the electrons' coupling lay within 20% of the value that follows from measurements in five (listed by Devreese, arXiv:cond-mat/0004497) and was half of it in CuCl (whose measured phonon we took from memory), and holes, edges of d or f bands and compounds of Pb, Bi or Po weren't tested."}, "notes": ["Spin–orbit coupling is left out. Where an edge is made of the levels of In or As or Se, other than s levels, it can change that carrier's mass severalfold, and the other values change with the mass.", "Masses are in electron masses, at the polar phonons' energy from each band edge, and α is the Fröhlich coupling. The model leaves out short-range forces, which can trap a carrier whatever its α.", "Here k is in the reciprocal vectors of the cell that is given."], "caution": "Some of these results are doubtful; see the notes after them.", "values": {"electron_frohlich_coupling": null, "electron_polaron_binding_meV": null, "electron_polaron_mass_m_e": null, "hole_frohlich_coupling": null, "hole_polaron_binding_meV": null, "hole_polaron_mass_m_e": null, "mean_longitudinal_polar_phonon_meV": null}, "structure": {"cell": {"a": 4.221, "b": 12.622, "c": 5.993}, "sites": [["In", "1a", 0, 0, 0], ["In", "2g", 0, 0.3454, 0.0093], ["In", "2h", 0.5, 0.1721, 0.5038], ["As", "1c", 0.5, 0, 0.2573], ["As", "2g", 0, 0.1735, 0.7608], ["Se", "1b", 0, 0.5, 0.7416], ["Se", "2h", 0.5, 0.351, 0.2812]], "relaxed_in": "r²SCAN+rVV10", "starting_structure": "a calculated one, made by putting other elements into a structure from the Materials Project or the Crystallography Open Database and relaxing it with the learned potential PET-OMat"}, "ground_state": {"method": "r²SCAN+rVV10", "program": "dft", "energy_above_hull_meV_per_atom": 15, "magnetic_order": "none"}, "notes_on_the_results": {"notes": ["A polar vibration is so soft that the coupling depends on small errors in the forces. The lowest polar one lies at 30 cm⁻¹, and its kinetic energy is 91% Se. Adding (2.5 meV)² to the square of each vibration's energy changes the coupling by more than our limit of 8%.", "ε∞ is 9.13 and ε₀ is 13.2, and 1/ε∞ − 1/ε₀, as a mean over directions, is 0.0332. The longitudinal polar modes that screen most lie between 4 and 30 meV. One mean stands for them only roughly. Of all this, only ε∞ counts as a value.", "Electrons, at Γ: the conductivity mass is 0.074, and α uses ⟨√m⟩² = 0.074. Summed over the polar modes, α is 0.26, and with a mean phonon of 18 meV the length √(ħ/2mω) is 53.1 Å. The polaron is bound by 4.8 meV, and its mass is 0.077. None of these numbers for the electrons counts as a value, since they rest on that soft vibration.", "Holes, at the zone-boundary point k = (0, 0.5, 0): the conductivity mass is 0.98, and α uses ⟨√m⟩² = 1.5. Summed over the polar modes, α is 1.08, and with a mean phonon of 20 meV the length √(ħ/2mω) is 11.4 Å. The polaron is bound by 21.6 meV, and its mass is 1.4. With the band's anisotropy, the coupling is taken to add to the polaron's mass as α = 1.96 would in a round band. By direction and band, the masses run from about 0.37 to 13 or more, so one mass stands for them only roughly. None of these numbers for the holes counts as a value, since they rest on that soft vibration.", "With so narrow a calculated gap, ε∞ and a light band's mass can be far off, and the polarons' values with them.", "The remaining notes are on the crystal's structure and ground state.", "In r²SCAN+rVV10, a gap as narrow as this crystal's is often half the real one, or less."]}, "run_times": {"this_property": ["r²SCAN+rVV10 finite-difference Γ-point phonons with their ground state (11 atoms, 150 k-points): 3.2 min on 16 vCPUs (AMD EPYC).", "r²SCAN DFPT permittivity and Born charges with their ground state (11 atoms, 150 k-points, further k-points of its own for the field's response): 82 s on 16 vCPUs (AMD EPYC).", "r²SCAN+rVV10 single point with band energies, 2 runs (11 atoms, 72 k-points, bands at 56 k-points): 31 to 43 s each on 4 vCPUs (Intel Xeon).", "Together these used 79 vCPU-minutes."]}}